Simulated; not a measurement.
{"formula": "BaMgInGe2", "space_group": "I-4m2", "property": "Bader charges", "method": {"name": "r²SCAN, with Bader's analysis of the density", "program": "our DFT code", "known_error": "In our tests on over 100 crystals, our DFT code's and VASP's mean charges of an element differed by 0.01 e in the median, and by about 0.3 e at most, in perchlorates, where our DFT code's match a calculation with all the electrons."}, "notes": ["A Bader charge is not an oxidation state: in a salt it's usually smaller, and in an alloy it also counts how the atoms share the space.", "Our own script averages the atoms' charges, and gives any maximum of the density on a bond between two like atoms of a non-metal or metalloid to those atoms.", "Electrons between the atoms, as in an electride, count as an atom's unless the density has a maximum there."], "structure": {"cell": {"a": 4.552, "c": 12.348}, "sites": [["Ba", "2a", 0, 0, 0], ["Mg", "2c", 0, 0.5, 0.25], ["In", "2d", 0, 0.5, 0.75], ["Ge", "4e", 0, 0, 0.386]], "relaxed_in": "r²SCAN", "starting_structure": "a calculated one from the Alexandria database"}, "values": {"mean_charges_e": {"Ba": 1.24, "Mg": 1.52, "In": -0.15, "Ge": -1.31}, "mean_basin_volumes_Å3": {"Ba": 27.8, "Mg": 7.5, "In": 27.7, "Ge": 32.5}}, "ground_state": {"method": "r²SCAN", "program": "our DFT code", "energy_above_hull_meV_per_atom": 21, "magnetic_order": "none"}, "run_times": {"this_property": ["Our DFT code, r²SCAN single point with Bader charges (5 atoms, 800 k-points): 18 s on 4 vCPUs (AMD EPYC)."]}}